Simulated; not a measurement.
{"formula": "Ba4NpPu3O12", "space_group": "R-3", "property": "electric field gradients and quadrupole couplings", "method": {"name": "r²SCAN+U (U = 1 eV on Np and 1 eV on Pu)", "program": "dft", "known_error": "In our tests on 74 crystals, none a known magnet or with a U, 83 quadrupole couplings lay typically 10% from the measured ones, but small ones can be far off, and in four salts with nearly degenerate d orbitals Fe's Mössbauer splittings were mostly 1.6 to 3 times too large."}, "notes": ["The gradients are for atoms at rest. Vzz is the tensor's principal value of largest size. A coupling is the size of eQVzz/h, for the isotope's tabulated quadrupole moment Q (Stone, IAEA, INDC(NDS)-0833, 2021). A site's number counts its element's sites in the structure's order.", "Spin–orbit coupling is left out, which can move the gradients at and beside Np and Pu. In our tests it moved some heavy elements' by next to nothing, and Bi's in Bi₂Se₃ by over half.", "The gradients are those of the magnetic state, whose order, uneven filling of the orbitals or slight distortion can give a site a gradient or an asymmetry that the structure's symmetry forbids. Where it makes a site's atoms differ, the largest is given. An NQR line leaves out the hyperfine field of that order, which would split it.", "The remaining notes are on the crystal's structure and ground state.", "The ground state's moments on neptunium and plutonium are the spins alone, without the orbital moments that spin–orbit coupling brings. The real moments on neptunium and plutonium, and their order, may be quite different, or they may vanish.", "With spin–orbit coupling a gap in r²SCAN+U is usually too narrow, so it needn't be nearer the real one than the gap without.", "r²SCAN+U can choose the wrong magnetic order, or give one to a crystal that really has none."], "caution": "The crystal's structure or ground state is in some doubt; see the notes after the results.", "values": {"sites": {"Ba1": {"Vzz_1e21_V_per_m2": -0.78, "asymmetry": 0.0, "isotope": "137Ba", "quadrupole_coupling_size_MHz": 4.45, "highest_NQR_line_MHz": 2.22}, "Ba2": {"Vzz_1e21_V_per_m2": 16.0, "asymmetry": 0.28, "isotope": "137Ba", "quadrupole_coupling_size_MHz": 91.5, "highest_NQR_line_MHz": 46.3}, "Np": {"Vzz_1e21_V_per_m2": null}, "Pu": {"Vzz_1e21_V_per_m2": null}, "O1": {"Vzz_1e21_V_per_m2": 0.84, "asymmetry": 0.68, "Vzz_axis": "at 77° to its shortest bond (to Pu)", "isotope": "17O", "quadrupole_coupling_size_MHz": 0.518, "highest_NQR_line_MHz": 0.144}, "O2": {"Vzz_1e21_V_per_m2": 0.73, "asymmetry": 0.64, "Vzz_axis": "at 89° to its shortest bond (to Pu)", "isotope": "17O", "quadrupole_coupling_size_MHz": 0.453, "highest_NQR_line_MHz": 0.127}}}, "structure": {"cell": {"a": 12.466, "c": 7.619}, "sites": [["Ba", "3a", 0, 0, 0], ["Ba", "9e", 0.5, 0, 0], ["Np", "3b", 0, 0, 0.5], ["Pu", "9d", 0.5, 0, 0.5], ["O", "18f", 0.0185, 0.2588, 0.037], ["O", "18f", 0.0522, 0.1649, 0.6708]], "relaxed_in": "r²SCAN+U (U = 1 eV on Np and 1 eV on Pu)", "starting_structure": "a calculated one from the Alexandria database"}, "ground_state": {"method": "r²SCAN+U", "program": "dft", "energy_above_hull_meV_per_atom": 17, "magnetic_order": "ferrimagnetic"}, "notes_on_the_results": {"notes": ["In 10²¹ V/m², Vzz comes out as −3.82 (asymmetry 0.00) at Np and −19.9 (asymmetry 0.05) at Pu. That isn't given as a value, since the f shell may be partly filled, and this calculation can't be relied on for which of its orbitals are filled.", "By Löwdin's projections, O1's p orbital along the axis of Vzz holds 1.63 electrons, and the two across it 1.62 each on average; O2's p orbital along the axis of Vzz holds 1.64 electrons, and the two across it 1.62 each on average. These counts move charge from anions to cations, so they compare only between sites with like neighbours, and to about 0.03 electron. In our tests an imbalance of under 0.2 electron followed the gradient poorly.", "The remaining notes are on the crystal's structure and ground state.", "The crystal's relaxation began in space group Im-3m with 20 atoms in the primitive cell, and didn't keep that symmetry.", "The electrons with a U may settle in several states, and this is the lowest that a search found in this cell. An order of f orbitals can distort a crystal far more here than it really does."]}, "run_times": {"this_property": ["r²SCAN+U single point with electric field gradients (20 atoms, 5×5×5 k-mesh, spin-polarised): 60 s on 16 vCPUs (Intel Xeon).", "r²SCAN+U single point (20 atoms, 5×5×5 k-mesh, spin-polarised): 2.0 min on 16 vCPUs (Intel Xeon).", "Together these used 49 vCPU-minutes."]}}